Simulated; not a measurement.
{"formula": "LaNiSb2", "space_group": "I4/mmm", "property": "optical response and colour of a metal", "method": {"name": "r²SCAN", "program": "dft", "known_error": "In our tests on 21 metals, its reflectance near 633 nm missed the measured one by 4 percentage points in the median, but by 19 to 28 in copper, TiN and AuAl₂, and in an earlier test by 38 in VN."}, "notes": ["The spectrum is that of independent particles, without local fields or spin–orbit coupling. The free electrons' damping isn't calculated, but taken as 0.1 eV. The transitions between bands are smeared by 0.1 eV, and their lifetimes, which would smooth peaks and dips, are left out.", "A reflectance is a flat surface's at normal incidence, and the colour is that of its mirror reflection in daylight. They and ε are means over polarisations. The film is free-standing and has that mean ε, and the sunlight is AM1.5G. The sphere is far smaller than the wavelength, and a value for a range is a mean over photon energy.", "r²SCAN misplaces the f levels of La, so the transitions from or to them are unreliable.", "The lowest plasmon is taken as the first energy at which ε₁ rises through zero with an ε₂ under 2, or under 5 if that zero is sharp. The strongest peak of energy loss can lie far higher. Over 8 eV ε₁ often grazes zero, so the plasmon can be many eV wide, and another zero could have counted. Its energy hasn't been tested against measurement."], "caution": "The crystal's structure or ground state is in some doubt; see the notes after the results.", "structure": {"cell": {"a": 4.431, "c": 20.099}, "sites": [["La", "4e", 0, 0, 0.1284], ["Ni", "4d", 0, 0.5, 0.25], ["Sb", "4c", 0, 0.5, 0], ["Sb", "4e", 0, 0, 0.3117]], "relaxed_in": "r²SCAN", "starting_structure": "a calculated one from the Alexandria database"}, "values": {"unscreened_plasma_energy_of_free_electrons_eV": 3.75, "least_unscreened_plasma_energy_over_polarisations_eV": 1.85, "polarisation_of_plasmon_and_onset": "across c", "lowest_plasmon_eV": 14.5, "interband_onset_eV": null, "reflectance_percent": {"450 nm": 42, "550 nm": 50, "633 nm": 46, "650 nm": 46}, "permittivity_at_633_nm": {"ε1": 0.32, "ε2": 12}, "interband_ε2": {"0.5 eV": 60, "0.75 eV": 41, "1 eV": 25, "1.25 eV": 17, "1.5 eV": 15, "2 eV": 12, "3 eV": 10, "5 eV": 11}, "colour_CIELAB": {"L*": 75, "a*": -5, "b*": 6, "C*": 8}, "sunlight_absorbed_by_an_opaque_piece_percent": 45, "daylight_through_a_10_nm_film_percent": 34, "width_of_hyperbolic_range_eV": 0.0, "absorption_of_a_small_sphere_in_water_um2_per_um3": {"400 to 700 nm": 19, "700 to 1350 nm": 5.9}, "mean_interband_ε2_from_800_to_2500_nm": 29}, "ground_state": {"method": "r²SCAN", "program": "dft", "energy_above_hull_meV_per_atom": 54, "magnetic_order": "none"}, "notes_on_the_results": {"notes": ["The free electrons' plasma energy is 3.75 eV (4.4 across c and 1.8 along c). The plasmon is given for light polarised across c, where the crystal conducts best. That polarisation's ε₁ first rises through zero at 2.93 eV, but with an ε₂ of 8.7 that is too damped to count as a plasmon. The lowest zero that is sharp, or has little loss, is the plasmon at 14.50 eV.", "Up to 8 eV, the mean ε₂ of the transitions between bands has a local peak of 11 at 5.1 eV. For light polarised across c, the ε₂ of the transitions between bands is already over 1 at 0.3 eV, the lowest energy that is looked at, so no onset is given. A clear window, in which it stays under 1 just above the plasmon, is looked for only where the plasmon lies under 5 eV.", "At 633 nm, by axis, ε is −3.1 + 15i across c and 7.1 + 7.6i along c. Depending on the polarisation, it reflects 53% across c and 32% along c, a contrast of 21 points.", "The absorption of a small sphere of it in water has no strong, clear peak between 0.5 and 5 eV, but rises to 46 μm² per μm³ by 5 eV. The sphere's plasmon needs ε₁ near −3.5 and a small ε₂.", "From 0.53 eV to 2.92 eV, ε₁ is negative for one polarisation and positive for another, and that is the widest of several such stretches. But to count as hyperbolic it has to be larger in size than ε₂ in both, and no such range is 0.05 eV wide. Within that stretch it comes nearest at 1.12 eV, where ε is −27 + 25i across c and 12 + 13i along c.", "The remaining notes are on the crystal's structure and ground state.", "Another structure of this formula, one from the Materials Project in space group P4/nmm, lies 10 meV per atom below the crystal."]}, "run_times": {"this_property": ["r²SCAN single point with independent-particle optics (8 atoms, 400 k-points, 200-point k-mesh for the optics, 150 bands, k·p interpolation between the k-points): 1.9 min on 4 vCPUs (AMD EPYC)."]}}